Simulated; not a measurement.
{"formula": "Co2(SO4)3", "space_group": "R-3c", "property": "altermagnetism and spin splitting", "method": {"name": "r²SCAN+U (U = 2.3 eV on Co)", "program": "dft", "known_error": "Its classing of a given order agreed with a second analysis for all 137 antiferromagnets in our tests, so it is as sure as the calculated order and structure."}, "notes": ["These values belong to the calculated collinear order, which may well not be the real one, and another order would have others.", "The remaining notes are on the crystal's structure and ground state.", "In our tests on oxides, the gap in r²SCAN with a U missed measured ones by 0.5 eV on average, and was about as often too wide as too narrow.", "r²SCAN+U can choose the wrong magnetic order, or give one to a crystal that really has none."], "structure": {"cell": {"a": 8.523, "c": 20.831}, "sites": [["Co", "12c", 0, 0, 0.1412], ["S", "18e", 0.2925, 0, 0.25], ["O", "36f", 0.009, 0.201, 0.1914], ["O", "36f", 0.0226, 0.193, 0.9167]], "relaxed_in": "r²SCAN+U (U = 2.3 eV on Co)", "starting_structure": "a calculated one from the Alexandria database"}, "values": {"is_altermagnet": false, "largest_spin_moment_within_a_sphere_μB": 3.07}, "ground_state": {"method": "r²SCAN+U", "program": "dft", "energy_above_hull_meV_per_atom": 42, "magnetic_order": "antiferromagnetic", "kind_of_order_is_decided_in_this_method": false}, "notes_on_the_results": {"notes": ["In the calculated order, spins are parallel out to 4.53 Å, and opposed in all of the Co–Co pairs at 5.03 Å and in none at 5.48 Å. The real crystal's pattern can be another.", "It isn't an altermagnet, since an inversion takes one spin's atoms to the other's, which makes the two spins' bands the same at every k-point. Of the orders that were searched, the best altermagnet lies 1.9 meV per Co higher. That compares the best order of each sort on the structure and k-points of the search's rougher runs, and so leaves out what each gains by relaxing.", "The remaining notes are on the crystal's structure and ground state.", "Another structure of this formula, one built by analogy with a form of Fe₂S₃O₁₂, in space group P-1, lies 13 meV per atom below the crystal."]}}